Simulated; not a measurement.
{"formula": "Fe6Ge5", "space_group": "C2/m", "property": "vacancy", "of": {"defect": "Fe vacancy", "site": ["Fe", "4e", 0.25, 0.25, 0], "charge": 0}, "method": {"name": "r²SCAN supercell, relaxed in a fixed cell", "program": "dft", "known_error": "In 25 pure metals the vacancy's energy was 0.3 eV from the measured one on average and up to 1.1 eV off; no alloy or metallic compound was checked, and of magnetic compounds only two oxides, whose O vacancies were 0.3 and 0.9 eV too high."}, "notes": ["It is in a ferromagnetic supercell of 88 atoms that repeats every 10.5 Å.", "In the compound the chemical potential of Fe is at most its element's, and wherever it is lower, the vacancy costs less by as much.", "An element's sites are numbered in the order in which the structure lists them.", "The remaining notes are on the crystal's structure and ground state.", "r²SCAN puts the magnetic metals Cr, Fe and Co too low in energy beside many of their compounds, so one that has been made can seem unstable, most of all where that element is among its competing phases.", "r²SCAN can give a metal moments that are too large, or that the real one lacks, and can choose the wrong order."], "structure": {"cell": {"a": 9.848, "b": 7.941, "c": 7.772, "beta": 107.58}, "sites": [["Fe", "4e", 0.25, 0.25, 0], ["Fe", "4g", 0, 0.2514, 0], ["Fe", "4i", 0.0634, 0, 0.7728], ["Fe", "4i", 0.387, 0, 0.52], ["Fe", "8j", 0.1988, 0.247, 0.3231], ["Ge", "4i", 0.1386, 0, 0.5018], ["Ge", "4i", 0.151, 0, 0.1108], ["Ge", "4i", 0.346, 0, 0.8849], ["Ge", "8j", 0.0603, 0.3024, 0.7123]], "relaxed_in": "r²SCAN", "starting_structure": "a calculated one from the Materials Project"}, "values": {"formation_energy_with_its_atom_put_in_its_element_eV": 0.44, "the_same_with_no_atom_moved_eV": 0.74, "element_as": "ferromagnetic bcc Fe (space group Im-3m)", "change_of_net_moment_muB": -1.8}, "ground_state": {"method": "r²SCAN", "program": "dft", "energy_above_hull_meV_per_atom": 103, "magnetic_order": "ferromagnetic"}, "notes_on_the_results": {"notes": ["Of the sites that DFT relaxed, the cheapest is Fe1.", "Relaxing moves the nearest atoms: 6 Fe by 0.01 Å inwards on average; 6 Ge by 0.12 Å inwards on average.", "A learned potential (PET-OMat) gave DFT its first guesses, and found no other low minimum by pushing the atoms around this vacancy. Also relaxed: Fe3, 0.01 eV higher (its largest move is Ge's 0.16 Å); Fe2, 0.02 eV higher (its largest move is Ge's 0.14 Å); Fe5, 0.08 eV higher (its largest move is Ge's 0.15 Å); Fe4, 0.15 eV higher."]}, "run_times": {"this_property": ["The learned potential PET-OMat, relaxations of a supercell with a vacancy (87 atoms, 5 defect positions): 37 s on 16 vCPUs (Intel Xeon).", "r²SCAN relaxation in a fixed cell, 6 runs (18 k-points, spin-polarised): from 4.5 min (87 atoms, 6 steps) to 7.9 min (87 atoms, 5 steps) on 16 vCPUs (AMD EPYC), summing to 36 min.", "r²SCAN single point, 8 runs (spin-polarised): from 22 s (22 atoms, 72 k-points) to 16 min (87 atoms, 120 k-points) on 16 vCPUs (AMD EPYC), summing to 41 min.", "r²SCAN single point, 4 runs (87 atoms, 120 k-points, spin-polarised): 9.5 to 18 min each on 32 vCPUs (AMD EPYC), summing to 47 min.", "Together these used 46 vCPU-hours.", "Its runs, timed or not, include those on the perfect crystal, but not any shared ones behind its element's energy."]}}